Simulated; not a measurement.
{"formula": "Cr3Rh4Ga", "space_group": "I4/mmm", "property": "relaxed structure and formation energy", "method": {"name": "r²SCAN", "program": "dft", "known_error": "On magnetic metals in our tests, it missed measured formation enthalpies by 0.08 eV per atom and volumes by 2% on average. Its competing phases and elements may have used any of our builds. Put on one zero, their energies agreed within 0.13 meV per atom in nine of ten, but about one magnetic run in fifty ended in another state."}, "notes": ["A learned potential took the relaxation's first steps, and DFT finished it. No distortion of lower symmetry was looked for, except any that an order of spins or orbitals brings, so the crystal may be unstable against one.", "The hull is built from a list of measured and predicted phases of these elements, in the same method. Most of those were relaxed by a learned potential and then loosely by DFT, which in a few left the potential's cell as it was.", "In our tests the cohesive energies of 22 transition metals missed by 0.4 eV per atom on average, and a compound carries its elements' errors in proportion.", "The states at the Fermi level are averaged over about 0.1 eV.", "A label such as Cr1 counts that element's sites, in the structure's order.", "The formation energy is relative to antiferromagnetic bcc Cr, fcc Rh and α-Ga.", "Our list of phases has no other structure of this formula, so none was compared.", "r²SCAN puts the magnetic metals Cr, Fe and Co too low in energy beside many of their compounds, so one that has been made can seem unstable, most of all where that element is among its competing phases. In our tests, the formation energies of CoSb, Co₂P, Zr₂Co, HfCo₂, FeGe, FeSi and Cr₃Si lay about 0.1 to 0.2 eV per atom above measured ones, but those of Pt's alloys with Cr or Fe (CrPt₃, FePt, FePt₃ and Fe₃Pt) lay about as far below.", "r²SCAN can give a metal moments that are too large, or that the real one lacks, and can choose the wrong order.", "r²SCAN's large moments on Cr made several metals' volumes over 5% too large in our tests."], "structure": {"cell": {"a": 3.93, "c": 14.105}, "sites": [["Cr", "2a", 0, 0, 0], ["Cr", "4e", 0, 0, 0.2521], ["Rh", "8g", 0, 0.5, 0.1235], ["Ga", "2b", 0, 0, 0.5]], "relaxed_in": "r²SCAN", "before_relaxation": {"source": "a calculated one from the Alexandria database", "space_group": "I4/mmm", "cell": {"a": 3.856, "c": 14.487}, "sites": [["Cr", "2a", 0, 0, 0], ["Cr", "4e", 0, 0, 0.2534], ["Rh", "8g", 0, 0.5, 0.1296], ["Ga", "2b", 0, 0, 0.5]]}}, "values": {"formation_energy_eV_per_atom": -0.292, "energy_above_hull_meV_per_atom": 29, "cohesive_energy_eV_per_atom": 4.67, "band_gap_eV": 0.0, "states_at_fermi_level_per_eV_per_atom": 0.99, "unenhanced_sommerfeld_coefficient_mJ_per_K2_per_mol_of_atoms": 2.32, "density_g_per_cm3": 9.72, "volume_Å3_per_atom": 13.62, "magnetic_order": "antiferromagnetic", "kind_of_order_is_decided_in_this_method": true, "net_moment_μB_per_formula_unit": 0.0, "dimensions_of_bonding": 3, "is_polar": false, "nearest_neighbours_Å": {"Cr–Rh": 2.63, "Rh–Ga": 2.63}, "neighbours": {"Cr1": "8 Rh at 2.63 Å and 4 Ga at 2.78 Å [cuboctahedron]", "Cr2": "8 Rh (4 at 2.63 and 4 at 2.67 Å) and 4 Cr at 2.78 Å [cuboctahedron]", "Rh": "6 Cr (4 at 2.63 and 2 at 2.67 Å), 2 Ga at 2.63 Å and 4 Rh at 2.78 Å [cuboctahedron]", "Ga": "8 Rh at 2.63 Å and 4 Cr at 2.78 Å [cuboctahedron]"}, "shortest_distances_of_other_pairs_Å": {"Ga–Ga": 3.93}, "lowest_mixture_of_other_formulas": [{"formula": "CrRh", "space_group": "P4/mmm", "share_of_atoms": 0.5, "formation_energy_eV_per_atom": -0.15, "structure_is_by_analogy": true}, {"formula": "Rh2CrGa", "space_group": "Fm-3m", "share_of_atoms": 0.5, "formation_energy_eV_per_atom": -0.492, "structure_is_from": "the Materials Project"}], "energy_above_that_mixture_meV_per_atom": 29}, "run_times": {"relaxation_and_ground_state": ["The learned potential PET-OMat, first guess at the structure, which DFT may not use (8 atoms): 8 s on 4 vCPUs (AMD EPYC).", "r²SCAN single point, 16 runs (spin-polarised): from 7 s (8 atoms, 100 k-points) to 19 s (8 atoms, 800 k-points) on 4 vCPUs (AMD EPYC), summing to 3.2 min.", "r²SCAN single point, 8 runs (16 atoms, spin-polarised): from 11 s (200 k-points, light settings) to 76 s (400 k-points) on 16 vCPUs (AMD EPYC), summing to 3.1 min.", "r²SCAN relaxation, 11 runs (spin-polarised): from 4 s (8 atoms, 400 k-points, 2 steps) to 53 s (16 atoms, 200 k-points, 12 steps) on 16 vCPUs (AMD EPYC), summing to 4.3 min.", "r²SCAN single point with band energies (16 atoms, 400 k-points, bands at 123 k-points, spin-polarised): 25 s on 16 vCPUs (AMD EPYC).", "Together these used 2.3 vCPU-hours."]}}